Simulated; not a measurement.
{"formula": "LaCo2B2", "space_group": "I4/mmm", "property": "Raman spectrum", "method": {"name": "harmonic modes at Γ, from force constants by perturbation theory in r²SCAN", "program": "The DFT code, with our own scripts for the modes and their symmetries", "known_error": "In our tests on 8 metals, half of 23 measured Raman lines were met within 2.1%, but three were 13 to 15% off."}, "notes": ["Only a few kinds of bond are examined in naming a mode's motion, so it may also stretch others.", "The lines' areas aren't calculated.", "The k-points can move a metal's low modes far: in our tests a denser mesh raised one by half in one metal, and made a large imaginary one real in another."], "caution": "Some of these results are doubtful; see the notes after them.", "values": {"lines_allowed_by_symmetry": 4, "strongest_line_cm-1": null, "strongest_line_percent_of_area": null, "strongest_line_efficiency_1e-9_per_cm_per_sr": null, "total_efficiency_1e-9_per_cm_per_sr": null, "lines": [{"frequency_cm-1": 225, "symmetry": "B1g", "kinetic_energy_and_motion": "Co 100%"}, {"frequency_cm-1": 325, "symmetry": "Eg", "kinetic_energy_and_motion": "Co 91%"}, {"frequency_cm-1": 534, "symmetry": "A1g", "kinetic_energy_and_motion": "B 100%"}, {"frequency_cm-1": 608, "symmetry": "Eg", "kinetic_energy_and_motion": "B 91%; stretches Co–B"}], "optical_modes_by_where_symmetry_allows_them": {"Raman": "A1g + B1g + 2Eg", "infrared": "2A2u + 2Eu"}}, "structure": {"cell": {"a": 3.58, "c": 10.291}, "sites": [["La", "2a", 0, 0, 0], ["Co", "4d", 0, 0.5, 0.25], ["B", "4e", 0, 0, 0.3307]], "relaxed_in": "r²SCAN", "starting_structure": "a calculated one from the Materials Project"}, "ground_state": {"method": "r²SCAN", "program": "dft", "energy_above_hull_meV_per_atom": 0, "magnetic_order": "none"}, "notes_on_the_results": {"notes": ["In r²SCAN the crystal has no gap, so any laser would be in resonance.", "A separate calculation of its harmonic spectrum, by frozen waves, found no imaginary mode at its own wavevectors.", "The remaining notes are on the crystal's structure and ground state.", "Learned potentials relaxed some other structures of this formula and put them higher, and DFT didn't calculate them, so one may still be lower."]}, "run_times": {"this_property": ["r²SCAN DFPT Γ-point phonons with their ground state (5 atoms, 1,600 k-points): 2.5 min on 16 vCPUs (AMD EPYC)."]}}